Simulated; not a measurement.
{"formula": "FeAl3", "space_group": "Cmcm", "property": "electric field gradients and quadrupole couplings", "method": {"name": "r²SCAN", "program": "dft", "known_error": "In our tests on 74 crystals, none a known magnet or with a U, 83 quadrupole couplings lay typically 10% from the measured ones, but small ones can be far off, and in four salts with nearly degenerate d orbitals Fe's Mössbauer splittings were mostly 1.6 to 3 times too large."}, "notes": ["The gradients are for atoms at rest. Vzz is the tensor's principal value of largest size. A coupling is the size of eQVzz/h, for the isotope's tabulated quadrupole moment Q (Stone, IAEA, INDC(NDS)-0833, 2021). A site's number counts its element's sites in the structure's order.", "The gradients are those of the magnetic state, whose order, uneven filling of the orbitals or slight distortion can give a site a gradient or an asymmetry that the structure's symmetry forbids. Where it makes a site's atoms differ, the largest is given. An NQR line leaves out the hyperfine field of that order, which would split it.", "The remaining notes are on the crystal's structure and ground state.", "r²SCAN puts the magnetic metals Cr, Fe and Co too low in energy beside many of their compounds, so one that has been made can seem unstable, most of all where that element is among its competing phases.", "r²SCAN can give a metal moments that are too large, or that the real one lacks, and can choose the wrong order."], "caution": "Some of these results are doubtful; see the notes after them.", "structure": {"cell": {"a": 3.007, "b": 9.192, "c": 8.14}, "sites": [["Fe", "4c", 0, 0.2432, 0.25], ["Al", "4c", 0, 0.9581, 0.25], ["Al", "8f", 0, 0.3592, 0.543]], "relaxed_in": "r²SCAN", "starting_structure": "a calculated one from the Alexandria database"}, "values": {"sites": {"Fe": {"Vzz_1e21_V_per_m2": -3.94, "asymmetry": 0.05}, "Al1": {"Vzz_1e21_V_per_m2": -3.31, "asymmetry": 0.67, "Vzz_axis": "along b (towards a neighbouring Fe)", "isotope": "27Al", "quadrupole_coupling_size_MHz": 11.7, "highest_NQR_line_MHz": 3.28}, "Al2": {"Vzz_1e21_V_per_m2": -1.7, "asymmetry": 0.26, "Vzz_axis": "at 40° to its shortest bond (to Fe)", "isotope": "27Al", "quadrupole_coupling_size_MHz": 6.01, "highest_NQR_line_MHz": 1.78}}}, "ground_state": {"method": "r²SCAN", "program": "dft", "energy_above_hull_meV_per_atom": 58, "magnetic_order": "antiferromagnetic"}, "notes_on_the_results": {"notes": ["By Löwdin's projections, Al1's p orbital along the axis of Vzz holds 0.83 electrons, and the two across it 0.63 each on average; Al2's p orbital along the axis of Vzz holds 0.84 electrons, and the two across it 0.70 each on average. These counts move charge from anions to cations, so they compare only between sites with like neighbours, and to about 0.03 electron. In our tests an imbalance of under 0.2 electron followed the gradient poorly.", "At Fe, a coarser mesh of k-points may change the gradient by up to a quarter, or by 0.04 × 10²¹ V/m² where it is small.", "The remaining notes are on the crystal's structure and ground state.", "Another structure of this formula, one built by analogy with a form of FeGa₃, in space group P4_2/mnm, lies 39 meV per atom below the crystal."]}, "run_times": {"this_property": ["r²SCAN single point with electric field gradients, 2 runs (32 atoms, spin-polarised): 44 s (120 k-points) and 90 s (250 k-points) on 16 vCPUs (AMD EPYC).", "r²SCAN single point (32 atoms, 240 k-points, spin-polarised): 99 s on 16 vCPUs (AMD EPYC).", "Together these used 62 vCPU-minutes."]}}